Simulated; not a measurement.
{"formula": "V2Re", "space_group": "I4/mmm", "property": "Bader charges", "method": {"name": "r²SCAN, with Bader's analysis of the density", "program": "our DFT code", "known_error": "In our tests on over 100 crystals, our DFT code's and VASP's mean charges of an element differed by 0.01 e in the median, and by about 0.3 e at most, in perchlorates, where our DFT code's match a calculation with all the electrons."}, "notes": ["A Bader charge is not an oxidation state: in a salt it's usually smaller, and in an alloy it also counts how the atoms share the space.", "Our own script averages the atoms' charges, and gives any maximum of the density on a bond between two like atoms of a non-metal or metalloid to those atoms.", "Electrons between the atoms, as in an electride, count as an atom's unless the density has a maximum there.", "The values leave out spin–orbit coupling."], "structure": {"cell": {"a": 3.003, "c": 9.017}, "sites": [["V", "4e", 0, 0, 0.3339], ["Re", "2a", 0, 0, 0]], "relaxed_in": "r²SCAN", "starting_structure": "a calculated one from the Open Quantum Materials Database"}, "values": {"mean_charges_e": {"V": 0.66, "Re": -1.33}, "mean_basin_volumes_Å3": {"V": 10.6, "Re": 19.4}}, "ground_state": {"method": "r²SCAN", "program": "our DFT code", "energy_above_hull_meV_per_atom": 0, "magnetic_order": "none"}, "run_times": {"this_property": ["Our DFT code, r²SCAN single point with Bader charges (3 atoms, 6,561 k-points): 34 s on 4 vCPUs (Intel Xeon)."]}}